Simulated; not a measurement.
{"material": "amorphous Si₅₈Al₄₂ oxynitride with 28% N", "nominal_atomic_percent": {"Al": 16.34, "N": 17.11, "O": 43.99, "Si": 22.57}, "how_its_cells_were_made": "The learned potential PET-MAD-S 1.6 cooled 6 melts of about 101 atoms (starting temperature 3700 to 4300 K) at 82 to 95 K/ps, with its pressure corrected to DFT's, to 45% of their starting temperature, and then to 300 K in a few ps. VASP, in r²SCAN+rVV10 without spin, then relaxed each glass's atoms and volume at 0 K. Springs kept the hot anions from pairing. So fast a quench leaves more disorder than a real glass has, and the composition may really crystallise or unmix.", "cell": "Number 6 of 6. One cell's values scatter about the glass's.", "atoms_in_the_cell": {"Al": 17, "N": 17, "O": 46, "Si": 23}, "structure": {"method": "A learned potential's quench, last relaxed in r²SCAN+rVV10 by our DFT code.", "cubic_cell_side_angstrom": 10.694, "positions_angstrom": {"Al": [[1.79, 4.08, 5.98], [4.59, 4.22, 5.49], [2.94, 10.54, 9.39], [4.83, 1.46, 2.64], [4.17, 7.06, 1.28], [0.37, 6.54, 4.72], [3.61, 8.88, 3.27], [7.61, 7.52, 4.45], [8.02, 4.53, 3.32], [5.76, 4.58, 8.68], [8.95, 2.33, 4.94], [4.1, 7.37, 9.03], [5.61, 2.33, 10.29], [1.53, 2.53, 8.72], [0.56, 5.94, 8.88], [10.01, 4.24, 6.97], [0.5, 3.9, 3.28]], "N": [[2.94, 6.87, 10.56], [3.44, 2.85, 6.18], [1.44, 4.42, 9.77], [8.0, 9.24, 3.78], [9.19, 10.53, 9.8], [8.3, 8.11, 8.48], [7.74, 4.37, 1.57], [2.85, 1.32, 8.39], [7.61, 6.3, 3.18], [5.77, 4.42, 6.87], [5.43, 5.74, 1.33], [0.49, 1.92, 10.04], [9.68, 5.54, 8.15], [3.14, 5.44, 5.41], [5.15, 2.68, 1.38], [5.56, 8.16, 9.91], [1.23, 5.58, 3.36]], "O": [[10.5, 10.05, 4.7], [8.48, 3.47, 6.36], [1.22, 10.09, 9.8], [4.03, 4.45, 3.34], [1.76, 0.6, 5.79], [2.23, 9.93, 3.08], [4.02, 7.43, 7.06], [2.95, 8.78, 9.03], [4.27, 10.6, 10.61], [6.37, 10.68, 5.32], [1.84, 8.69, 1.02], [8.04, 1.33, 3.9], [1.51, 2.96, 4.51], [5.34, 9.5, 7.3], [8.2, 1.83, 0.64], [9.54, 3.95, 10.39], [5.49, 1.4, 7.2], [0.2, 0.11, 1.37], [6.95, 6.12, 8.72], [7.95, 5.97, 6.26], [6.86, 3.66, 9.87], [6.78, 4.04, 4.54], [5.9, 0.18, 2.86], [4.66, 3.05, 8.94], [6.27, 7.68, 5.56], [10.35, 9.96, 7.33], [10.58, 8.59, 2.67], [3.46, 7.06, 2.99], [1.58, 7.56, 5.55], [1.96, 6.08, 7.76], [10.04, 1.54, 5.99], [3.27, 4.4, 0.87], [6.93, 9.96, 0.61], [9.57, 7.52, 4.78], [0.25, 5.05, 5.71], [0.47, 7.48, 9.64], [3.63, 1.47, 3.86], [9.5, 3.66, 3.87], [4.09, 8.98, 4.9], [7.81, 10.58, 7.49], [7.71, 7.0, 0.42], [4.27, 5.48, 9.14], [6.53, 1.03, 9.6], [0.58, 3.34, 1.67], [4.68, 8.75, 1.7], [0.83, 3.33, 7.32]], "Si": [[5.0, 8.46, 6.09], [7.14, 10.69, 3.9], [1.02, 9.58, 2.08], [4.13, 2.11, 7.65], [2.61, 6.74, 6.45], [8.38, 6.49, 7.81], [8.12, 3.45, 0.28], [8.99, 9.74, 8.26], [5.38, 9.48, 0.34], [9.63, 8.96, 3.93], [1.77, 8.23, 10.17], [0.34, 3.42, 0.11], [7.12, 5.98, 1.6], [4.65, 4.27, 1.73], [0.17, 0.17, 6.02], [7.12, 7.52, 9.7], [2.93, 5.2, 10.21], [2.59, 1.78, 5.03], [7.74, 0.48, 10.51], [6.31, 0.05, 6.91], [0.05, 0.35, 10.44], [7.2, 4.5, 6.06], [2.85, 5.67, 3.68]]}}, "density": {"method": "The volume that VASP's r²SCAN+rVV10 gave after the learned potential's quench.", "known_error": "It was 4% from the measured density (root mean square) in 45 oxide glasses and dense films.", "g_per_cm3": 2.82}, "thermal_conductivity": {"method": "Calculated by the harmonic theory of Allen and Feldman, in r²SCAN+rVV10 without spin, by our plane-wave PAW DFT code. That relaxed the cell's atoms again at its volume, to 0.003 eV/Å, and found its force constants by perturbation theory, at 500 eV and Γ. They were interpolated to 4×4×4 wavevectors, with the long-ranged forces of the Born charges. A mode's diffusivity sums its couplings to the others by the heat flux, and we gave that sum's delta function a Gaussian's standard deviation of 1.6 meV, which is four spacings of the lower half of the modes. The modes have Bose–Einstein statistics, and the structure is frozen at every temperature. Anharmonicity, the long free paths of sound waves, any electrons' heat and a film's interfaces are left out.", "known_error": "It usually reads low, and it failed its check on films. For about 55 bulk oxide glasses at room temperature, it gave a median 0.8 of the measured value, and 0.65 to 1.1 for eight in ten. About a quarter of those were measured as diffusivities, which we multiplied by our own heat capacities. For 19 oxide and nitride films the median was 0.8 too, but that range was 0.5 to 1.6, and it predicted the changes between one laboratory's films no better than assuming none. In–Zn and In–Ga–Zn oxides read 0.45 to 0.75, and no oxide of Hf or Zr could be checked. Other temperatures are nearly unchecked, and the cold values can be much lower still, as Si₃N₄'s was at 100 K.", "at_300_k_w_per_m_k": 1.18, "along_x_y_and_z_at_300_k_w_per_m_k": [1.29, 1.15, 1.11], "by_temperature_w_per_m_k": {"100 K": 0.482, "150 K": 0.74, "200 K": 0.932, "250 K": 1.08, "300 K": 1.18, "400 K": 1.32, "500 K": 1.41, "600 K": 1.46}}, "dielectric_response": {"method": "Perturbation theory in r²SCAN+rVV10 by our DFT code, on a shifted 2×2×2 mesh, with the ions' part from the harmonic modes at Γ. One soft mode can dominate that part in a cell.", "known_error": "These weren't themselves checked against measurements. In 356 oxide cells both constants were a median 2% above those of a method in VASP, whose static constant erred by about 25% against measured oxides. That one was 1.6 to 1.8 times too high for five of nine films with much La or Zr, and only 0.4 to 0.6 of the four highest measured constants, those of Nb₂O₅, SrTa₂O₆, LaLuO₃ and a bismuth borate.", "electronic_dielectric_constant": 2.91, "static_dielectric_constant": 7.39, "mean_born_charges_e": {"Al": 2.73, "N": -2.13, "O": -1.83, "Si": 3.22}}, "run_times": ["r²SCAN+rVV10 relaxation, perturbation theory with a field and Allen–Feldman sums in our DFT code (103 atoms): 381 s on 16 vCPUs (AMD EPYC)."]}